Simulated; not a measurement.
{"step": "NH2NH* → NH2N* + H*", "face": "β-Mo₂N(001)", "about": "Part of a network of reactions for the thermal atomic layer deposition of Mo2N on itself. The slab was cut from the crystal at rev-vdW-DF2's lattice (a = 4.244, c = 7.987 Å), and is 10.3 Å thick, with its lowest 67% of atoms held and Mo and N outermost. In rev-vdW-DF2 it had the lowest surface energy of 12 endings with the film's own formula, of 8 low-index faces that aren't polar, each in its smallest cell. In rev-vdW-DF2's tests of this slab with Cl, CO and an adatom, a finer k-mesh than the energies' moved an energy of adsorption by up to 0.03 eV (1.3%), a wider cell (where the site was the same) by 0.01 eV (0.4%), and more held layers by 0.01 eV (0.6%), where the percentages are of those energies' mean size. In rev-vdW-DF2 3.5% of the bulk crystal's phonon modes are imaginary, down to 125i cm⁻¹, so it may distort, though this slab didn't. By that functional's static energies this ending would take up more N wherever the film is stable, so a lone fragment here binds to a face that would probably be partly covered. Vibrations are taken on a rigid slab, so by the reduced mass the stretch of a bond to one of its N, other than H's, can be a quarter or more too low. The film is taken to be this form of the crystal, though it may grow in another, or be amorphous.", "method": "Plane-wave PAW DFT in our DFT code. rev-vdW-DF2 made the structures and vibrations, from starts that learned potentials proposed, and r²SCAN+rVV10, optB88-vdW and RPBE are single points on those structures. optB88-vdW is close kin to rev-vdW-DF2, so their agreement shows little, and RPBE has no dispersion, so it binds large fragments too weakly. A star marks what is adsorbed. Each fragment is alone in its cell on a clean face, where a film that grows is crowded and rough. Energies are electronic, with no zero-point energy unless they say so. The slab is Mo72N36, with its lowest 72 atoms held, in a cell of 1.08 nm² by 25 Å, with a dipole correction. Its k-mesh is 2×2 shifted for structures and 3×3 shifted for energies, which are extrapolated from a Gaussian smearing of 0.2 eV. Each energy had a search for lower electronic states. rev-vdW-DF2's also tested for a magnet, and the other methods have spin only where it found one. Wavenumbers are with the slab held still, so by the reduced mass the stretch of a bond to one of its atoms is too low, by up to about half where that atom is much the lighter. Reactants and products are each at their lowest found, and apart, from runs that aren't among those timed here. Atoms count as bonded within 1.22 times the sum of their covalent radii plus 0.1 Å, and hollows of different stacking aren't told apart.", "search": "The learned potential PET-MAD began 18 scans and 40 guesses with the bonds half made, and refined the lowest, which it also tried at 24 other places. Another learned potential climbed from 32 copies of the lowest tops. DFT tried 4 of the lowest paths, and a lower one may exist. Moves between sites and conformers are taken to be faster than the step. One calculator jumped between all these structures, which is the likely cause of any warning on its trajectory's energy.", "known_errors": ["Against 15 barriers of small molecules on Ru, Rh, Ir and NiAl, derived from measurements (three are those of functionals that match molecular beams, one of them RPBE), the mean absolute error was 0.41 eV (46% of the mean size) in rev-vdW-DF2, 0.50 (55%) in r²SCAN+rVV10, 0.35 (39%) in optB88-vdW and 0.16 (18%) in RPBE. On average rev-vdW-DF2 put the 7 from the gas 0.56 eV (77%) too low, the 5 splittings on the surface 0.29 eV (31%) too low and the 3 recombinations 0.28 eV (22%) too high. In rev-vdW-DF2, 29 differences between them of over 0.2 eV (0.87 on average) were 58% off, and 86% had the right sign. So rev-vdW-DF2 missed our pass mark (0.2 eV and 25%, with differences under 50% off and 85% right in sign). RPBE met it. Trends between faces are barely tested. No measured case had a halogen, a precursor or a large ligand, or was on Mo or a silicide.", "A random 162 steps were searched again on PET-MAD alone, about three times as hard and from another seed. In rev-vdW-DF2 its top was over 0.1 eV lower (about 14% of a typical barrier) in 24, and that much higher in 11. Only 10 of the lower ones were converged saddles that lead to the products, and those were at most 0.5 eV lower.", "As a test of the program alone, VASP made r²SCAN+rVV10 single points on the same structures for 1099 steps of smaller fragments without spin. Its barriers differed from our DFT code's by a mean 0.004 eV (0.6% of their mean size), and by at most 0.03."], "outcome": "The top is a saddle that was converged on DFT's forces, with a negative curvature along its mode. DFT relaxations from its two sides gave the structures before and after it. Those could stop at 0.05 eV/Å, so either may be a shelf and no true minimum.", "top_above_the_reactants_eV": {"rev-vdW-DF2": 1.27, "r²SCAN+rVV10": 1.36, "optB88-vdW": 1.3, "RPBE": 1.34, "range": "0.09 eV, 7% of their mean size (0.09 eV without RPBE)"}, "reaction_energy_eV": {"rev-vdW-DF2": -0.12, "r²SCAN+rVV10": -0.05, "optB88-vdW": -0.04, "RPBE": -0.02, "range": "0.10 eV, of values near zero (0.08 eV without RPBE)", "signs": "too near zero to tell"}, "rates": {"about": "By transition-state theory, at kT/h over the highest in free energy of the top and the two sides, with no tunnelling, diffusion or count of equivalent paths. Where two fragments meet, a constant is per site, and is to be multiplied by both coverages. The adsorbate's atoms vibrate harmonically on a rigid slab, with imaginary modes and those under 50 cm⁻¹ raised to that, which understates the entropy of what is loosely bound.", "°C": [200, 300, 400], "forward": {"rev-vdW-DF2_zero_point_change_to_the_top_eV": -0.19, "rev-vdW-DF2_prefactor_over_the_top_at_300_°C_per_s": "9.7e+12", "log10_rate_constant_per_s": {"rev-vdW-DF2": [1.4, 3.5, 5.0], "r²SCAN+rVV10": [0.4, 2.7, 4.3], "optB88-vdW": [1.1, 3.2, 4.7], "RPBE": [0.7, 2.9, 4.4], "range": [1.0, 0.8, 0.7], "range_without_RPBE": [1.0, 0.8, 0.7]}}, "backward": {"rev-vdW-DF2_zero_point_change_to_the_top_eV": 0.02, "rev-vdW-DF2_prefactor_over_the_top_at_300_°C_per_s": "8.0e+12", "log10_rate_constant_per_s": {"rev-vdW-DF2": [-2.2, 0.5, 2.3], "r²SCAN+rVV10": [-2.4, 0.3, 2.2], "optB88-vdW": [-1.6, 0.9, 2.7], "RPBE": [-1.8, 0.8, 2.6], "range": [0.8, 0.6, 0.5], "range_without_RPBE": [0.8, 0.6, 0.5]}}}, "in_rev-vdW-DF2": {"apart": {"NH2NH*": "N to 2 Mo; N to 1 Mo", "H*": "H to 4 Mo", "NH2N*": "N to 3 Mo; N to 1 Mo"}, "along_the_path": {"before": {"eV_against_the_top_on_the_structures_mesh": -1.26, "parting_N1–H2_Å": 1.03, "bonded": "N to 2 Mo; N to 1 Mo"}, "top": {"eV_against_the_top_on_the_structures_mesh": 0.0, "parting_N1–H2_Å": 1.48, "bonded": "N to 2 Mo; H to 1 Mo; N to 1 Mo"}, "after": {"eV_against_the_top_on_the_structures_mesh": -1.33, "parting_N1–H2_Å": 3.68, "bonded": "N to 2 Mo; H to 3 Mo; N to 1 Mo"}}, "at_the_top": {"bonds_to_the_slab_Å": {"N1–Mo(s)": [2.05, 2.19], "H2–Mo(s)": [1.81], "N3–Mo(s)": [2.27]}, "own_bonds_Å": {"N1–N3": 1.47, "N3–H4": 1.03, "N3–H5": 1.03}, "bader_charge_e": -0.76, "bader_charges_e": {"N1": -0.71, "H2": -0.04, "N3": -0.73, "H4": 0.37, "H5": 0.36}, "work_function_eV": {"clean": 4.15, "with_it": 3.76}, "d_band_centre_of_the_bonded_atoms_when_clean_eV": -0.32, "largest_move_of_a_slab_atom_Å": 0.24, "wavenumbers_cm-1": "1255i 188 233 361 371 384 572 818 863 1108 1193 1510 1531 3217 3300", "structure_Å": "N1 0.00 0.00 1.20; H2 -0.93 -1.12 1.49; N3 1.27 -0.56 1.67; H4 1.04 -1.29 2.36; H5 1.79 0.18 2.17; Mo(s) -0.75 -1.41 -0.29; Mo(s) -0.56 1.42 -0.18; Mo(s) 2.20 -1.37 -0.24"}}, "run_times": ["a search for a fragment's poses with the learned potential PET-MAD (113 atoms): 312 s on 16 vCPUs (AMD EPYC).", "a search for a step's saddles with the learned potential PET-MAD (113 atoms): 806 s on 16 vCPUs (AMD EPYC).", "rev-vdW-DF2 search for a saddle and its ends in our DFT code, with the learned potential PET-MAD choosing the steps, 2 runs (113 atoms): 1,086 to 2,212 s each on 16 vCPUs (AMD EPYC, Intel Xeon).", "rev-vdW-DF2 relaxation of a slab in our DFT code (108 atoms): 56 s on 16 vCPUs (AMD EPYC).", "rev-vdW-DF2 single point on a slab in our DFT code, with a search for lower electronic states, 3 runs (108 to 113 atoms): 35 to 473 s each on 16 vCPUs (AMD EPYC, Intel Xeon).", "r²SCAN+rVV10 single point on a slab in our DFT code, with a search for lower electronic states, 2 runs (108 to 113 atoms): 332 to 528 s each on 16 vCPUs (Intel Xeon).", "optB88-vdW single point on a slab in our DFT code, with a search for lower electronic states, 2 runs (108 to 113 atoms): 80 to 247 s each on 16 vCPUs (AMD EPYC, Intel Xeon).", "RPBE single point on a slab in our DFT code, with a search for lower electronic states, 2 runs (108 to 113 atoms): 60 to 180 s each on 16 vCPUs (AMD EPYC, Intel Xeon).", "searches for saddles and their ends with a learned potential, and not DFT (113 atoms): 16 s on one shared H100.", "rev-vdW-DF2 force constants of an adsorbate by finite differences in our DFT code (113 atoms): 1,508 s on 16 vCPUs (Intel Xeon)."]}